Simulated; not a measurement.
{"formula": "Ba5RhP", "space_group": "P2_1/m", "property": "plasma frequency and Fermi velocity", "method": {"name": "r²SCAN+rVV10", "program": "The DFT code and BoltzTraP2 26.3.1", "known_error": "In our tests on 28 metals, its plasma frequencies missed the measured ones by 13% in the median and were mostly too high, most of all in the magnets Fe and FeSn, at 1.7 and 2.6 times the measured."}, "notes": ["BoltzTraP2 interpolated the bands from 694 irreducible k-points. The sums over the Fermi surface are at 300 K, without spin–orbit coupling. The plasma frequency is Drude's, unscreened. All electrons are taken to have one mean free path λ, which isn't calculated. Correlations that make electrons heavier are left out.", "These are the figures of the magnetic order that is given, and can change much with that order.", "The remaining notes are on the crystal's structure and ground state.", "r²SCAN+rVV10 can give a metal moments that are too large, or that the real one lacks, and can choose the wrong order."], "values": {"plasma_frequency_eV": 1.01, "rms_fermi_velocity_1e5_m_per_s": 2.09, "resistivity_times_mean_free_path_1e-16_ohm_m2": 107, "lowest_plasma_frequency_eV": 0.32, "highest_plasma_frequency_eV": 1.25, "resistivity_times_mean_free_path_along_best_axis_1e-16_ohm_m2": 69.0, "resistivity_times_mean_free_path_along_worst_axis_1e-16_ohm_m2": 737}, "structure": {"cell": {"a": 8.466, "b": 4.448, "c": 16.61, "beta": 90.15}, "sites": [["Ba", "2e", 0.0679, 0.25, 0.2786], ["Ba", "2e", 0.14, 0.25, 0.9115], ["Ba", "2e", 0.3987, 0.25, 0.7182], ["Ba", "2e", 0.6144, 0.25, 0.9172], ["Ba", "2e", 0.7793, 0.25, 0.5005], ["Rh", "2e", 0.6452, 0.25, 0.1272], ["P", "2e", 0.0861, 0.25, 0.6157]], "relaxed_in": "r²SCAN+rVV10", "starting_structure": "a calculated one from the Alexandria database"}, "ground_state": {"method": "r²SCAN+rVV10", "program": "dft", "energy_above_hull_meV_per_atom": 64, "magnetic_order": "antiferromagnetic"}, "notes_on_the_results": {"notes": ["The plasma frequency is 1.25 eV at 3° from a, 1.20 along b and 0.32 at 3° from the normal to the ab plane, with a root mean square of 1.01. On their own k-mesh, these sums have 0.40 states per eV and atom at the Fermi level.", "The resistivity times λ is 69.0 × 10⁻¹⁶ Ω m² at 3° from a, 82.9 along b and 737 at 3° from the normal to the ab plane, with a harmonic mean of 107."]}, "run_times": {"this_property": ["r²SCAN+rVV10 single point with band energies, 7 runs (14 atoms, 144 k-points, spin-polarised): from 90 s (bands at 40 k-points) to 9.3 min (bands at 320 k-points) on 16 vCPUs, summing to 32 min.", "BoltzTraP2, band interpolation and Boltzmann transport, 4 runs (14 atoms): from 2 s (16 bands, 40 irreducible k-points) to 5 s (18 bands, 694 irreducible k-points) on 4 vCPUs (Intel Xeon), summing to 12 s.", "Together these used 8.6 vCPU-hours."]}}